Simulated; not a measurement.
{"formula": "Cs3FeSe3", "space_group": "Cmce", "property": "effective masses", "method": {"name": "r²SCAN+rVV10 without spin–orbit coupling or phonons, as the bare bands' conductivity masses, averaged over each edge's carriers at 300 K", "program": "The DFT code and BoltzTraP2 26.3.1"}, "notes": ["A carrier's mass is the harmonic mean over directions.", "The distance to the next band is the least at one k-point, among the states within 0.1 eV of the edge.", "The moments are held in their order, which a real crystal may have lost at 300 K. Another order, even of nearly the same energy, can halve or double a heavy mass.", "Values are capped at 50 mₑ. A heavier mass is only rough, and the interpolation's noise can make it far too light.", "The remaining notes are on the crystal's structure and ground state.", "Without a U, the gap in r²SCAN+rVV10 of a compound with moments on an open d shell can be several times too narrow.", "r²SCAN+rVV10 can choose the wrong magnetic order, or give one to a crystal that really has none."], "caution": "Some of these results are doubtful; see the notes after them.", "structure": {"cell": {"a": 19.933, "b": 7.446, "c": 13.877}, "sites": [["Cs", "8f", 0, 0.1212, 0.1942], ["Cs", "16g", 0.1765, 0.1405, 0.878], ["Fe", "8d", 0.4237, 0, 0], ["Se", "8f", 0, 0.2275, 0.444], ["Se", "16g", 0.1433, 0.1248, 0.6247]], "relaxed_in": "r²SCAN+rVV10", "starting_structure": "a calculated one from the Materials Project"}, "values": {"electron_mass_mₑ": 34, "electron_masses_by_direction_mₑ": {"along b": 14, "along c": "over 50", "along a": "over 50"}, "electron_density_of_states_mass_mₑ": 12, "effective_density_of_conduction_states_at_300_K_per_cm3": 1e+21, "distance_to_the_next_conduction_band_of_its_spin_eV": 0.0, "hole_mass_mₑ": 6.1, "hole_masses_by_direction_mₑ": {"along b": 3.0, "along c": 7.8, "along a": 33}, "hole_density_of_states_mass_mₑ": 4.8, "effective_density_of_valence_states_at_300_K_per_cm3": 2.7e+20, "distance_to_the_next_valence_band_of_its_spin_eV": 0.0}, "ground_state": {"method": "r²SCAN+rVV10", "program": "dft", "energy_above_hull_meV_per_atom": 0, "magnetic_order": "antiferromagnetic"}, "notes_on_the_results": {"notes": ["Electrons: 13.8 mₑ along b, 120 along c and 130 along a, with a harmonic mean of 33.7. Their density-of-states mass, with all bands and valleys, is 12.0 mₑ. Two bands of one spin meet at the edge, to within 5 meV.", "The magnetic cell is twice as large as the crystal's primitive cell. That folds the bands, so the next band can be the same one, brought from another wavevector."], "on_the_method": {"known_error": "We have no test on magnets or on bands as narrow as its electrons' and holes', whose masses depend strongly on the functional, and whose real carriers often hop as small polarons."}}, "run_times": {"this_property": ["r²SCAN+rVV10 single point with band energies, 7 runs (56 atoms, 30 k-points, spin-polarised): from 2.1 min (bands at 5 k-points) to 15 min (bands at 160 k-points) on 16 vCPUs (AMD EPYC), summing to 67 min.", "BoltzTraP2, band interpolation and Boltzmann transport (56 atoms, 72 bands, 64 irreducible k-points): 5 s on 4 vCPUs (AMD EPYC).", "Together these used 18 vCPU-hours."]}}